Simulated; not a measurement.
{"formula": "Ba2CuTeO6", "space_group": "P-1", "property": "the gap and the moments in a hybrid functional", "method": {"name": "a hybrid functional, starting from the crystal as relaxed in r²SCAN", "program": "dft", "settings": {"hybrid": "r2SCAN0"}, "run_in": "r²SCAN0", "as_run": ["The DFT code calculated the crystal as relaxed in r²SCAN, with no atom moved and in its magnetic order, in r²SCAN0, which has 25% exact exchange at every range, with the rest of exchange and correlation from r²SCAN."], "in_general": "Bands and any moments are made self-consistent in the hybrid from the ground state's magnetic order, with atoms held and without spin–orbit coupling. The less a crystal screens, the more exact exchange it needs. In our tests against 125 nonmagnetic solids' measured gaps, HSE06 was mostly nearer where PBE0 gave under 5 eV, which averaged 0.5 too wide. PBE0 was nearer above. Beyond 6.5 eV both fell short. The DFT code gives the levels and the moments, and our own scripts find the band edges among them."}, "notes": ["The DFT code calculated the crystal as relaxed in r²SCAN, with no atom moved and in its magnetic order, in r²SCAN0, which has 25% exact exchange at every range, with the rest of exchange and correlation from r²SCAN."], "structure": {"cell": {"a": 5.722, "b": 5.878, "c": 10.138, "alpha": 74.19, "beta": 88.72, "gamma": 61.06}, "sites": [["Ba", "2i", 0.1278, 0.7388, 0.3772], ["Ba", "2i", 0.2929, 0.4345, 0.8517], ["Cu", "2i", 0.3962, 0.1837, 0.2152], ["Te", "1a", 0, 0, 0], ["Te", "1f", 0.5, 0, 0.5], ["O", "2i", 0.1547, 0.6386, 0.1251], ["O", "2i", 0.1622, 0.0957, 0.1268], ["O", "2i", 0.1665, 0.1998, 0.3757], ["O", "2i", 0.328, 0.8826, 0.9105], ["O", "2i", 0.3709, 0.2756, 0.5931], ["O", "2i", 0.3798, 0.7963, 0.6418]], "relaxed_in": "r²SCAN", "starting_structure": "a calculated one from the Open Quantum Materials Database"}, "values": {"band_gap_by_r²SCAN0_in_eV": 4.9}, "notes_on_the_results": {"notes": ["Band gap (r²SCAN0): 4.90 eV, indirect. The least direct gap is 4.98 eV. That is in the zone of the magnetic cell, which is twice as large as the crystal's primitive cell and folds its bands. r²SCAN's own gap is 1.19 eV, and its least direct gap is 1.24 eV.", "Moments in r²SCAN0: Cu 0.78 (0.64 before) μB, with a net moment of 0.00 μB per formula unit."]}, "run_times": {"this_calculation": ["r²SCAN0 single point with band energies (40 atoms, 12 k-points, bands at 6 k-points, spin-polarised): 78 s on 32 vCPUs (AMD EPYC)."]}}